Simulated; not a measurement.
{"subject": "Segregation of Cu in place of Ir to the Σ5 (310)[001] symmetric tilt boundary of IrAl (CsCl type)", "series": ["Guests in place of Ir at the Σ5 (310)[001] symmetric tilt boundary of IrAl (CsCl type), in which the guest changes", "Cu in place of Ir at the grain boundaries of IrAl (CsCl type), in which the boundary changes"], "method": "Plane-wave PAW r²SCAN, at a cutoff of 570 eV, with no spin–orbit coupling, zero-point energy or entropy. The periodic cell has 156 sites and one guest for every 0.85 nm² of the boundary, 9.0 Å from its images. Its size is fixed, and its second boundary, whose atoms are held, is 12.8 Å away. The learned potential PET-MAD proposed forms at the boundary from 31 starts. r²SCAN relaxed 4 of those forms, mostly the likeliest to be lowest. The perfect crystal, in a cell of 128 sites, was searched likewise. Throughout, the perfect crystal included, the guest replaces one Ir atom. It may prefer another sort of site, which isn't compared here. A guest beside a vacancy wasn't tried, and a large one may lie lower there. Relaxations ran to 0.015 eV/Å, looser than the program's default, on 4 k-points with a Gaussian smearing of 0.25 eV. Each energy is a single point on 26 k-points, at a smearing of 0.15 eV, with a search for lower electronic states, extrapolated to no smearing. In those the program solves a few k-points and interpolates to the rest, which isn't its default, and the search's trials take a coarser mesh. The other cells' meshes are about as dense. The other methods are such single points on r²SCAN's lowest structures, scaled to their own volume of IrAl: PBEsol (360 eV, lengths × 0.9984) and RPBE (360 eV, lengths × 1.0128). Neighbours are an element's atoms up to 1.25 times as far as its nearest. A segregation energy is a form's energy less that of the guest's lowest form in the perfect crystal, so a negative one means that the boundary binds it. Whether the guest would dissolve or precipitate isn't tested.", "known_errors": "In our tests on 6 cases in conducting compounds, twice the area moved the lowest segregation energy by 0.03 eV on average (3% of the mean size, and at most 0.05 eV), and the change in the work of separation by 0.02 eV on average (2% of the mean size, and at most 0.03 eV). Harder searches on other potentials found a form over 0.05 eV lower, in the bulk or at the boundary, in 1 of 20 random cases, and on the faces in 1 of 20. The wider cells were of NiAl, RuAl and TiN, the searches were in those, ZrN and TaN, and neither had a silicide or an antisite. Perfect IrAl is barely stable against vacancies, and in r²SCAN slightly unstable. ", "lab_check": "Too few measurements could be compared to pass or fail our segregation energies in conducting compounds. Against the only one, a loosely measured free energy in NiAl, r²SCAN bound the guest too strongly, by 438% of the measured size.", "clean_boundary": {"method": "r²SCAN", "crystal": "CsCl type", "sigma": 5, "disorientation_deg": 36.87, "energy_J_m2": 1.369, "excess_volume_A": 0.5, "work_of_separation_J_m2": 3.67, "roomiest_hole_radius_A": 2.25, "roomiest_hole_radius_in_the_bulk_A": 1.67, "repeat_in_coincidence_cells": 1, "found_by": "A search of 1,011 trials on interatomic potentials, ranked by the learned PET-MAD, varied the grains' slide, the boundary's number of atoms and its repeat, at the crystal's composition. r²SCAN relaxed the lowest candidates, and this is the lowest of those that ended soundly, or the simplest that ties with it."}, "in_the_perfect_crystal": [{"form": "in place of Ir", "r²SCAN": {"site_without_the_guest": {"neighbours": "8 Al at a mean 2.59 Å and 6 Ir at a mean 2.99 Å", "Voronoi_volume_A3": 13.4}, "guest_to_neighbours_A": {"Al": [2.54, 2.54, 2.54, 2.54, 2.54, 2.54, 2.54, 2.54], "Ir": [3.0, 3.0, 3.0, 3.01, 3.01, 3.01]}, "guest_Voronoi_volume_A3": 12.9, "largest_move_of_the_host_A": 0.05, "guest_Bader_charge_e": -0.73}}], "at_the_boundary": [{"form": "in place of Ir, 1.3 Å from the plane", "such_places_per_nm2": 7.06, "r²SCAN": {"site_without_the_guest": {"neighbours": "6 Al at a mean 2.58 Å and 5 Ir at a mean 2.88 Å", "Voronoi_volume_A3": 14.6}, "guest_to_neighbours_A": {"Al": [2.48, 2.49, 2.55, 2.56, 2.69, 2.69], "Ir": [2.54, 2.85, 2.88, 2.95, 2.95]}, "guest_Voronoi_volume_A3": 14.3, "largest_move_of_the_host_A": 0.07, "guest_Bader_charge_e": -0.48, "segregation_energy_eV": -0.44}}, {"form": "in place of Ir, 2.1 Å from the plane", "such_places_per_nm2": 7.06, "r²SCAN": {"site_without_the_guest": {"neighbours": "8 Al at a mean 2.62 Å and 5 Ir at a mean 2.99 Å", "Voronoi_volume_A3": 14.1}, "guest_to_neighbours_A": {"Al": [2.57, 2.57, 2.6, 2.6, 2.61, 2.61, 2.79, 2.79], "Ir": [2.81, 2.95, 2.95, 3.01, 3.11]}, "guest_Voronoi_volume_A3": 14.3, "largest_move_of_the_host_A": 0.09, "guest_Bader_charge_e": -0.51, "segregation_energy_eV": 0.09}}, {"form": "in place of Ir, on the plane (the roomiest site)", "such_places_per_nm2": 3.53, "r²SCAN": {"site_without_the_guest": {"neighbours": "8 Al at a mean 2.67 Å and 6 Ir at a mean 3.16 Å", "Voronoi_volume_A3": 15.3}, "guest_off_that_site_A": 0.47, "guest_to_neighbours_A": {"Al": [2.6, 2.6, 2.61, 2.61, 2.95, 2.95, 2.95, 2.95], "Ir": [2.86, 2.87, 2.96, 2.97, 3.36, 3.37]}, "guest_Voronoi_volume_A3": 15.9, "largest_move_of_the_host_A": 0.08, "guest_Bader_charge_e": -0.25, "segregation_energy_eV": 0.12}}, {"form": "in place of Ir, 3.1 Å from the plane (the tightest site)", "such_places_per_nm2": 7.06, "r²SCAN": {"site_without_the_guest": {"neighbours": "8 Al at a mean 2.60 Å and 6 Ir at a mean 3.02 Å", "Voronoi_volume_A3": 13.6}, "guest_to_neighbours_A": {"Al": [2.47, 2.47, 2.54, 2.54, 2.58, 2.58, 2.69, 2.69], "Ir": [2.84, 2.86, 2.97, 2.97, 3.13, 3.43]}, "guest_Voronoi_volume_A3": 13.1, "largest_move_of_the_host_A": 0.12, "guest_Bader_charge_e": -0.72, "segregation_energy_eV": 0.13}}], "lowest_form": {"segregation_energy_eV": {"r²SCAN": -0.44, "PBEsol": -0.46, "RPBE": -0.45}, "agreement": "The methods agree on the sign. In r²SCAN, PBEsol and RPBE the boundary binds the guest. They span 0.02 eV, or 4% of the largest."}, "cohesion": {"method": "The cell is parted at the weakest cut that was found for the clean boundary (others may be as weak) by 13 Å of vacuum, with a dipole correction, and relaxed. The change in the work of separation is the guest's energy on the faces less that in its lowest form at the boundary (Rice and Wang's measure), so a positive one strengthens it and a negative one embrittles it. This is ideal brittle parting, with no plasticity, and it matters only as far as the guest gathers there. r²SCAN relaxed 5 of the potential's forms on the faces.", "lab_check": "Too few measurements could be compared to pass or fail our changes to cohesion in conducting compounds. r²SCAN had the right sign for 0 of 2 guests that mechanical tests find to strengthen NiAl's boundaries, or for 2 of 2 with the guest left where the cut finds it. No other compound was checked.", "with_the_guest_in_its_lowest_form_on_or_just_under_either_face": {"form": "in place of Ir, 1.6 Å beneath the outermost plane of a face that ends in Al, though open to the vacuum", "r²SCAN": {"site_without_the_guest": {"neighbours": "6 Al at a mean 2.53 Å and 5 Ir at a mean 3.00 Å"}, "guest_to_neighbours_A": {"Al": [2.53, 2.53, 2.6, 2.6, 2.76, 2.76], "Ir": [2.88, 2.94, 2.94, 3.1, 3.14]}, "largest_move_of_the_host_A": 0.09, "guest_Bader_charge_e": -0.33, "change_in_work_function_eV": -0.1, "segregation_energy_eV": -0.64}, "change_in_work_of_separation_eV_per_guest": {"r²SCAN": -0.2, "PBEsol": -0.21, "RPBE": -0.21}, "at_this_coverage": {"r²SCAN": {"J_m2": -0.04, "percent_of_the_clean_work": -1.0}}, "agreement": "The methods agree on the sign. In r²SCAN, PBEsol and RPBE it lowers the work of separation of the boundary. They span 0.01 eV, or 5% of the largest."}, "with_the_guest_left_where_that_cut_finds_it": {"form": "in place of Ir, 1.6 Å beneath the outermost plane of a face that ends in Al, though open to the vacuum", "r²SCAN": {"site_without_the_guest": {"neighbours": "6 Al at a mean 2.53 Å and 5 Ir at a mean 3.00 Å"}, "guest_to_neighbours_A": {"Al": [2.53, 2.53, 2.6, 2.61, 2.74, 2.75], "Ir": [2.88, 2.94, 2.95, 3.09, 3.13]}, "largest_move_of_the_host_A": 0.1, "guest_Bader_charge_e": -0.33, "change_in_work_function_eV": -0.1, "segregation_energy_eV": -0.58}, "change_in_work_of_separation_eV_per_guest": {"r²SCAN": -0.14, "PBEsol": -0.16, "RPBE": -0.16}, "at_this_coverage": {"r²SCAN": {"J_m2": -0.03, "percent_of_the_clean_work": -0.7}}, "agreement": "The methods agree on the sign. In r²SCAN, PBEsol and RPBE it lowers the work of this parting, which isn't the easiest. They span 0.02 eV, or 12% of the largest."}}, "structure": {"about": "The lowest form at the boundary, relaxed in r²SCAN, in Å, from the guest outwards. The boundary is normal to z.", "cell": [[8.981, 0.0, 0.0], [0.0, 9.467, 0.0], [0.0, 0.0, 25.613]], "atoms": "Cu 0.00 0.00 0.00; Al 1.50 0.86 -1.79; Al -1.50 0.86 -1.79; Ir 0.00 -0.02 2.54; Al 1.49 -1.97 -0.64; Al -1.49 -1.97 -0.64; Al -1.47 1.83 1.31; Al 1.47 1.83 1.31; Ir 0.00 2.73 -0.80; Ir 0.00 -1.04 -2.68; Ir 2.95 -0.04 0.00; Ir -2.95 -0.04 0.00; Ir 0.00 -3.11 1.30; Ir -2.98 -0.01 2.58; Ir 2.98 -0.01 2.58; Al -1.49 -1.95 3.23; Al 1.49 -1.95 3.23; Ir 0.00 1.78 -3.69; Ir 2.99 2.75 -0.78; Ir -2.99 2.75 -0.78; Ir 2.99 -1.07 -2.74; Ir -2.99 -1.07 -2.74; Ir 0.00 -3.82 -1.77; Ir 0.00 2.78 3.38; Ir -2.99 -3.06 1.29; Ir 2.99 -3.05 1.29; Al -1.48 0.85 4.36; Al 1.48 0.85 4.36; Al 1.50 3.67 -2.69; Al -1.50 3.67 -2.69; Al 1.49 -0.14 -4.61; Al -1.50 -0.13 -4.61; Al 1.49 4.65 0.00; Al -1.49 4.65 0.00; Al 4.49 0.83 -1.77; Al 1.49 -2.93 -3.68; Al -1.50 -2.93 -3.68; Al 4.49 -1.95 -0.65; Al -4.49 1.83 1.31; Ir 3.00 1.78 -3.69; Ir -3.00 1.78 -3.69; Ir 2.99 -3.84 -1.78; Ir -2.99 -3.84 -1.78; Ir -3.00 2.77 3.39; Ir 3.00 2.77 3.39; Ir 0.00 -1.07 5.33; Al 1.51 4.66 2.60; Al -1.51 4.66 2.60; Ir 0.00 -3.84 4.37; Al -4.49 -1.94 3.24; Ir 0.00 -2.03 -5.59; Ir -2.99 -1.06 5.34; Ir 2.99 -1.06 5.34; Al -4.49 0.84 4.38; Al 4.49 3.66 -2.69; Al 1.50 2.72 -5.59; Al -1.50 2.72 -5.59; Al 4.49 -0.14 -4.61; Al 4.49 4.66 0.00; Al 4.49 -2.93 -3.68; Ir 0.00 4.62 -4.59; Ir 0.00 1.78 6.29; Ir -2.99 -3.83 4.38; Ir 2.99 -3.83 4.38; Ir 0.00 0.80 -6.50; Al 1.50 3.67 5.29; Al -1.50 3.67 5.29; Ir 2.99 -2.03 -5.60; Ir -2.99 -2.03 -5.60; Al -4.49 4.67 2.60; Al -1.50 -2.93 6.28; Al 1.50 -2.93 6.28; Ir 2.99 4.61 -4.60; Ir -2.99 4.62 -4.60; Ir -2.99 1.78 6.29; Ir 2.99 1.78 6.29; Ir 2.99 0.80 -6.51; Ir -2.99 0.80 -6.51; Al 1.50 -0.13 7.21; Al -1.50 -0.13 7.21; Al 4.49 2.72 -5.59; Al 1.50 -1.08 -7.51; Al -1.50 -1.08 -7.51; Al 1.50 -3.95 -6.52; Al -1.50 -3.95 -6.52; Al 4.49 3.67 5.30; Al -4.49 -2.92 6.28; Ir 0.00 3.65 -7.45; Ir 0.00 -2.03 8.20; Al 4.49 -0.13 7.21; Ir 0.00 4.62 7.20; Al 1.50 1.74 -8.42; Al -1.50 1.74 -8.42; Al 1.50 2.72 8.18; Al -1.50 2.72 8.18; Al 4.49 -1.08 -7.51; Ir 2.99 3.65 -7.45; Ir -2.99 3.65 -7.45; Al 4.49 -3.95 -6.52; Ir 0.00 -3.05 -8.42; Ir 2.99 -2.03 8.20; Ir -2.99 -2.03 8.20; Ir 2.99 4.62 7.20; Ir -2.99 4.62 7.20; Ir 0.00 0.80 9.11; Ir 0.00 -0.18 -9.41; Ir 2.99 -3.05 -8.42; Ir -2.99 -3.05 -8.42; Ir 2.99 0.80 9.11; Ir -2.99 0.80 9.11; Al 4.49 1.74 -8.42; Al 4.49 2.72 8.18; Ir 2.99 -0.18 -9.41; Ir -2.99 -0.18 -9.41; Al 1.50 -3.95 9.12; Al -1.50 -3.95 9.12; Al 1.50 -1.08 10.11; Al -1.50 -1.08 10.11; Al 1.50 -2.08 -10.21; Al -1.50 -2.08 -10.21; Ir 0.00 2.60 -10.22; Al 1.50 4.53 -9.55; Al -1.50 4.53 -9.55; Ir 0.00 3.65 10.05; Al 4.49 -3.95 9.12; Ir 2.99 2.60 -10.22; Ir -3.00 2.60 -10.22; Ir 2.99 3.65 10.05; Ir -2.99 3.65 10.05; Al 4.49 -1.08 10.11; Al 1.50 1.74 11.02; Al -1.50 1.74 11.02; Al 4.49 -2.08 -10.21; Ir 0.00 -3.05 11.02; Al 4.49 4.53 -9.55; Al 1.50 0.74 -11.51; Al -1.50 0.74 -11.51; Ir 2.99 -3.05 11.02; Ir -2.99 -3.05 11.02; Ir 0.00 -0.18 12.01; Al 4.49 1.74 11.02; Ir 0.00 -3.83 -11.51; Al 4.49 0.74 -11.51; Ir 2.99 -0.18 12.01; Ir -2.99 -0.18 12.01; Ir 2.99 -3.83 -11.51; Ir -3.00 -3.83 -11.51; Al 1.50 4.53 12.15; Al -1.50 4.53 12.15; Ir 0.00 2.60 -12.80; Al 1.50 -2.08 12.81; Al -1.50 -2.08 12.81; Ir 2.99 2.60 -12.80; Ir -3.00 2.60 -12.80; Al 4.49 4.53 12.15; Al 4.49 -2.08 12.81"}, "run_times": ["relaxations with the learned potential PET-MAD, which propose the guest's sites, 3 runs (128 to 156 atoms): 38 to 147 s each on 16 vCPUs (AMD EPYC, Intel Xeon).", "r²SCAN relaxation, 8 runs (128 to 156 atoms): 139 to 318 s each on 8 vCPUs (AMD EPYC).", "r²SCAN single point, with a search for lower electronic states, in the DFT code, 3 runs (128 to 156 atoms): 34 to 68 s each on one H200.", "r²SCAN single point, with a search for lower electronic states, in the DFT code, 5 runs (128 to 156 atoms): 421 to 2,105 s each on 16 vCPUs (AMD EPYC, Intel Xeon).", "PBEsol stresses of the perfect crystal, for its lattice, in the DFT code (2 atoms): 8 s on 16 vCPUs (AMD EPYC).", "PBEsol single point, with a search for lower electronic states, in the DFT code, 5 runs (128 to 156 atoms): 59 to 495 s each on 16 vCPUs (AMD EPYC, Intel Xeon).", "RPBE stresses of the perfect crystal, for its lattice, in the DFT code (2 atoms): 8 s on 16 vCPUs (AMD EPYC).", "RPBE single point, with a search for lower electronic states, in the DFT code, 5 runs (128 to 156 atoms): 64 to 819 s each on 16 vCPUs (AMD EPYC, Intel Xeon).", "PBEsol single point, with a search for lower electronic states, in the DFT code, 2 runs (156 atoms): 19 to 29 s each on one H200.", "RPBE single point, with a search for lower electronic states, in the DFT code, 2 runs (156 atoms): 17 to 27 s each on one H200.", "r²SCAN relaxation, 7 runs (156 atoms): 204 to 493 s each on 16 vCPUs (AMD EPYC, Intel Xeon).", "r²SCAN single point, with a search for lower electronic states, in the DFT code, in which at least one calculation stopped for want of memory, 3 runs: 105 to 357 s each on 16 vCPUs (AMD EPYC, Intel Xeon).", "r²SCAN single point, with a search for lower electronic states, in the DFT code, 3 runs (156 atoms): 685 to 983 s each on 32 vCPUs (AMD EPYC, Intel Xeon)."]}